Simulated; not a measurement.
{"formula": "Sr2P6O17", "space_group": "P2_1", "property": "electric field gradients and quadrupole couplings", "method": {"name": "r²SCAN", "program": "dft", "known_error": "In our tests on 74 crystals, 83 quadrupole couplings of various elements lay typically 10% from the measured ones, and within 25% four times in five, though small ones can be far off."}, "notes": ["The gradients are for atoms at rest. Vzz is the tensor's principal value of largest size. A coupling is the size of eQVzz/h, for the isotope's tabulated quadrupole moment Q (Stone, IAEA, INDC(NDS)-0833, 2021). A site's number counts its element's sites in the structure's order.", "The remaining notes are on the crystal's structure and ground state.", "The gap in r²SCAN is typically 20 to 30% too narrow, by our tests."], "caution": "Some of these results are doubtful; see the notes after them.", "values": {"sites": {"Sr1": {"Vzz_1e21_V_per_m2": -2.82, "asymmetry": 0.91, "isotope": "87Sr", "quadrupole_coupling_size_MHz": 20.8, "highest_NQR_line_MHz": 3.23}, "Sr2": {"Vzz_1e21_V_per_m2": 4.79, "asymmetry": 0.84, "isotope": "87Sr", "quadrupole_coupling_size_MHz": 35.3, "highest_NQR_line_MHz": 5.54}, "P1": {"Vzz_1e21_V_per_m2": -10.2, "asymmetry": 0.52}, "P2": {"Vzz_1e21_V_per_m2": -6.24, "asymmetry": 0.13}, "P3": {"Vzz_1e21_V_per_m2": -8.82, "asymmetry": 0.64}, "P4": {"Vzz_1e21_V_per_m2": -9.42, "asymmetry": 0.43}, "P5": {"Vzz_1e21_V_per_m2": -9.89, "asymmetry": 0.53}, "P6": {"Vzz_1e21_V_per_m2": -6.48, "asymmetry": 0.1}, "O1": {"Vzz_1e21_V_per_m2": 8.16, "asymmetry": 0.32, "Vzz_axis": "towards a neighbouring P", "isotope": "17O", "quadrupole_coupling_size_MHz": 5.05, "highest_NQR_line_MHz": 1.49}, "O2": {"Vzz_1e21_V_per_m2": 8.27, "asymmetry": 0.28, "Vzz_axis": "towards a neighbouring P", "isotope": "17O", "quadrupole_coupling_size_MHz": 5.12, "highest_NQR_line_MHz": 1.51}, "O3": {"Vzz_1e21_V_per_m2": 13.4, "asymmetry": 0.5, "Vzz_axis": "at 23° to its shortest bond (to P)", "isotope": "17O", "quadrupole_coupling_size_MHz": 8.31, "highest_NQR_line_MHz": 2.39}, "O4": {"Vzz_1e21_V_per_m2": 8.08, "asymmetry": 0.22, "Vzz_axis": "towards a neighbouring P", "isotope": "17O", "quadrupole_coupling_size_MHz": 5.0, "highest_NQR_line_MHz": 1.49}, "O5": {"Vzz_1e21_V_per_m2": 8.12, "asymmetry": 0.17, "Vzz_axis": "towards a neighbouring P", "isotope": "17O", "quadrupole_coupling_size_MHz": 5.03, "highest_NQR_line_MHz": 1.5}, "O6": {"Vzz_1e21_V_per_m2": 14.1, "asymmetry": 0.25, "Vzz_axis": "at 19° to its shortest bond (to P)", "isotope": "17O", "quadrupole_coupling_size_MHz": 8.72, "highest_NQR_line_MHz": 2.58}, "O7": {"Vzz_1e21_V_per_m2": 8.36, "asymmetry": 0.14, "Vzz_axis": "towards a neighbouring P", "isotope": "17O", "quadrupole_coupling_size_MHz": 5.18, "highest_NQR_line_MHz": 1.55}, "O8": {"Vzz_1e21_V_per_m2": 14.1, "asymmetry": 0.2, "Vzz_axis": "at 21° to its shortest bond (to P)", "isotope": "17O", "quadrupole_coupling_size_MHz": 8.74, "highest_NQR_line_MHz": 2.6}, "O9": {"Vzz_1e21_V_per_m2": 8.29, "asymmetry": 0.14, "Vzz_axis": "towards a neighbouring P", "isotope": "17O", "quadrupole_coupling_size_MHz": 5.13, "highest_NQR_line_MHz": 1.53}, "O10": {"Vzz_1e21_V_per_m2": 14.7, "asymmetry": 0.24, "Vzz_axis": "at 16° to its shortest bond (to P)", "isotope": "17O", "quadrupole_coupling_size_MHz": 9.11, "highest_NQR_line_MHz": 2.7}, "O11": {"Vzz_1e21_V_per_m2": 8.28, "asymmetry": 0.19, "Vzz_axis": "towards a neighbouring P", "isotope": "17O", "quadrupole_coupling_size_MHz": 5.12, "highest_NQR_line_MHz": 1.53}, "O12": {"Vzz_1e21_V_per_m2": 12.6, "asymmetry": 0.58, "Vzz_axis": "along b", "isotope": "17O", "quadrupole_coupling_size_MHz": 7.78, "highest_NQR_line_MHz": 2.2}, "O13": {"Vzz_1e21_V_per_m2": 14.1, "asymmetry": 0.34, "Vzz_axis": "at 19° to its shortest bond (to P)", "isotope": "17O", "quadrupole_coupling_size_MHz": 8.75, "highest_NQR_line_MHz": 2.57}, "O14": {"Vzz_1e21_V_per_m2": 7.79, "asymmetry": 0.07, "Vzz_axis": "towards a neighbouring P", "isotope": "17O", "quadrupole_coupling_size_MHz": 4.82, "highest_NQR_line_MHz": 1.44}, "O15": {"Vzz_1e21_V_per_m2": 14.7, "asymmetry": 0.33, "Vzz_axis": "at 19° to its shortest bond (to P)", "isotope": "17O", "quadrupole_coupling_size_MHz": 9.11, "highest_NQR_line_MHz": 2.68}, "O16": {"Vzz_1e21_V_per_m2": 7.89, "asymmetry": 0.15, "Vzz_axis": "towards a neighbouring P", "isotope": "17O", "quadrupole_coupling_size_MHz": 4.88, "highest_NQR_line_MHz": 1.46}, "O17": {"Vzz_1e21_V_per_m2": 7.95, "asymmetry": 0.18, "Vzz_axis": "towards a neighbouring P", "isotope": "17O", "quadrupole_coupling_size_MHz": 4.92, "highest_NQR_line_MHz": 1.47}}}, "structure": {"cell": {"a": 7.189, "b": 13.318, "c": 7.204, "beta": 105.33}, "sites": [["Sr", "2a", 0.19, 0, 0.3784], ["Sr", "2a", 0.2155, 0.7143, 0.6716], ["P", "2a", 0.0134, 0.7799, 0.1016], ["P", "2a", 0.2425, 0.4595, 0.0228], ["P", "2a", 0.2592, 0.4911, 0.4466], ["P", "2a", 0.318, 0.2695, 0.4985], ["P", "2a", 0.3243, 0.9666, 0.8817], ["P", "2a", 0.34, 0.1811, 0.8839], ["O", "2a", 0.079, 0.8212, 0.3], ["O", "2a", 0.0946, 0.552, 0.4727], ["O", "2a", 0.1238, 0.1846, 0.8908], ["O", "2a", 0.1443, 0.5239, 0.8617], ["O", "2a", 0.1464, 0.7505, 0.9882], ["O", "2a", 0.1521, 0.3537, 0.031], ["O", "2a", 0.1693, 0.1924, 0.4134], ["O", "2a", 0.2064, 0.3754, 0.4618], ["O", "2a", 0.2269, 0.979, 0.0359], ["O", "2a", 0.2553, 0.5065, 0.2223], ["O", "2a", 0.2469, 0.9033, 0.7091], ["O", "2a", 0.3517, 0.076, 0.7856], ["O", "2a", 0.3634, 0.2614, 0.7338], ["O", "2a", 0.4564, 0.5155, 0.5623], ["O", "2a", 0.455, 0.435, 0.0198], ["O", "2a", 0.479, 0.1921, 0.0709], ["O", "2a", 0.4942, 0.7748, 0.5459]], "relaxed_in": "r²SCAN", "starting_structure": "a measured one from the Crystallography Open Database"}, "ground_state": {"method": "r²SCAN", "program": "dft", "energy_above_hull_meV_per_atom": 0, "magnetic_order": "none"}, "notes_on_the_results": {"notes": ["By Löwdin's projections, O10's p orbital along the axis of Vzz holds 1.48 electrons, and the two across it 1.82 each on average; O13's p orbital along the axis of Vzz holds 1.47 electrons, and the two across it 1.81 each on average; O15's p orbital along the axis of Vzz holds 1.47 electrons, and the two across it 1.82 each on average. These counts move charge from anions to cations, so they compare only between sites with like neighbours, and to about 0.03 electron. In our tests such counts followed large changes of a gradient, but not always those of about 10%.", "Where the asymmetry is near 1, Vzz's sign and axis say little."]}, "run_times": {"this_property": ["r²SCAN single point with electric field gradients (50 atoms, 60 k-points): 30 s on 16 vCPUs (AMD EPYC).", "r²SCAN single point (50 atoms, 60 k-points): 56 s on 16 vCPUs (AMD EPYC).", "Together these used 23 vCPU-minutes."]}}